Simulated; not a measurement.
{"material": "amorphous SiO₂/largely crystalline HfO₂ with an oxide layer of 75% Nb and 25% Mg", "family": "dipole layers between amorphous silica and largely crystalline hafnia", "design": {"dopant": "Mg", "codopant": "Nb", "share": 75}, "added_cations_1e14_per_cm2": {"Mg": 1.81, "Nb": 5.44}, "method": "Learned potentials made this structure. NEP89 quenched the two films, and PET-MAD relaxed them, and then, with every mass set to 25 u, melted the middle of the stack at 5000 K, held it at 3200 K for 4.5 ps, cooled it to 1400 K in 9 ps and then to 100 K, and relaxed it. r²SCAN at 500 eV (PAW, Γ point, dipole correction) then relaxed it for up to 12 steps, towards 0.12 eV/Å. Atoms tagged 0 stayed where the potentials put them, and those tagged 2 moved as one body. The undoped stacks' and crystalline oxides' values were calculated beforehand in the DFT code, with the same PAW files. A threshold shift is the vacuum step of a blank, which is the same stack with a layer of HfO₂, less this stack's.", "check_against_measurements": "This method missed its check: for six elements, differences between mean shifts were 0.32 V off, where 0.25 was allowed and predicting no change gives 0.44. That supports a large change's direction, and not its size. The other quantities are unchecked. No measured shift was compared for Nb.", "limits": "There is no silicon channel, gate metal or fixed charge, and the layer was put at the interface by hand. The potentials have no explicit long-range electrostatics. PET-MAD's energies favour large dipoles more than r²SCAN's do, so it probably exaggerates differences between layers. The slab's free faces can set its gap. The melt's height is fixed by an assumed volume for each oxide, which the added thickness mostly repeats.", "note": "This is one small glass. Its step scatters from glass to glass by 0.6 to 1.2 V, depending on the layer, so only the mean of many is a prediction. A state's shares are as the DFT code divides it among the atoms, and another division would give other shares.", "zero_of_the_shifts": "The blank only adds HfO₂ to HfO₂, which should shift nothing, yet its vacuum step lies 0.26 ± 0.05 V from that of the stack with no layer, for an unknown cause. So the zero of these shifts is unsure by about that much, and those from the blank were mostly more negative than the measured ones. This layer's mean shift is negative from the blank and positive from the stack with no layer, so the calculation doesn't show which way it moves a threshold.", "threshold_shift_of_all_cells_V": {"mean": -0.23, "standard_error": 0.07, "cells": 128, "mean_from_the_stack_with_no_layer": 0.035}, "r2SCAN": {"vacuum_step_hafnia_less_silica_eV": -0.937, "slab_gap_eV": 3.263, "highest_filled_state_shares": {"O": 0.94, "Si": 0.0, "Hf": 0.05, "Nb": 0.0, "Mg": 0.0}, "lowest_empty_state_shares": {"O": 0.3, "Si": 0.0, "Hf": 0.04, "Nb": 0.65, "Mg": 0.0}, "threshold_shift_V": -0.33, "largest_force_left_eV_per_angstrom": 0.236, "dopants": {"Mg": {"effective_coordination_number": 4.86, "oxygen_bond_angstrom": 2.074, "share_of_its_oxygens_on_Si": 0.4, "share_of_its_oxygens_on_Hf": 0.4}, "Nb": {"effective_coordination_number": 4.71, "oxygen_bond_angstrom": 1.93, "share_of_its_oxygens_on_Si": 0.16, "share_of_its_oxygens_on_Hf": 0.6}}, "Si_O_Si_bridges": 44, "oxygens_on_one_Si": 8, "O_O_bonds": 0}, "structure_from_the_learned_potentials": {"cell_angstrom": [10.5, 10.5, 29.0], "elements": "O O Si O O O O O O Si Si O Si Si Si O O O Si O O O Si O O O Si Si O O Si O O O Si O Si O O Si O O O O O Si O Si O Si Si O O Si Si Si O O O O O Si O O O O Si Si O O O O Hf O O Hf Hf O O Hf O O O Hf O O O O O O O O O Hf O O O Hf Hf O O Hf O Hf O O Hf O Hf O Hf O O O Hf O Hf Hf O O O O O Hf Hf O Hf Hf Hf Hf O O O O O O Hf O O O O Hf O O O O O O Nb O Nb Nb O O Mg Nb Nb O Nb Mg O O O O O O O O O", "tags": "0111101110000010111110111110000101101110001000100110001101101110110101012112212111112221121122221122211112222121211112222211211211111122112222221111111111111111111111111", "positions_angstrom": [[4.499, 5.243, 7.885], [1.903, 2.552, 9.562], [4.464, 2.813, 11.524], [7.185, 7.491, 11.634], [2.598, 8.786, 12.066], [5.368, 9.921, 7.715], [5.98, 3.335, 16.515], [0.568, 2.413, 11.755], [10.296, 6.066, 10.032], [0.792, 3.009, 8.536], [7.914, 2.068, 6.261], [8.447, 5.785, 8.395], [2.76, 0.124, 5.521], [0.438, 2.083, 5.751], [9.16, 5.0, 9.667], [2.792, 8.955, 5.108], [5.59, 5.686, 12.268], [9.349, 8.552, 10.899], [1.842, 7.668, 13.025], [8.058, 5.016, 10.915], [1.236, 8.214, 9.878], [0.823, 3.657, 5.366], [5.915, 4.611, 15.503], [6.271, 1.01, 9.709], [0.623, 7.046, 12.172], [8.4, 1.82, 11.305], [1.772, 1.705, 10.94], [3.788, 9.513, 7.909], [1.086, 4.467, 7.817], [6.609, 2.054, 5.256], [2.963, 7.455, 5.938], [6.008, 5.978, 9.74], [4.731, 3.863, 5.631], [5.819, 2.032, 11.977], [4.656, 5.127, 9.492], [4.02, 1.155, 5.103], [3.964, 5.551, 12.147], [1.118, 8.175, 14.392], [2.239, 6.156, 16.088], [8.201, 5.135, 6.938], [9.337, 1.757, 5.508], [6.716, 5.608, 6.369], [9.231, 2.944, 13.525], [8.079, 3.522, 6.966], [2.84, 0.066, 7.14], [6.01, 0.874, 8.131], [4.761, 3.591, 10.097], [5.057, 2.26, 5.789], [9.622, 5.495, 6.168], [9.648, 1.869, 12.365], [6.941, 1.098, 11.198], [3.342, 8.028, 7.416], [1.396, 0.926, 5.061], [5.08, 5.308, 6.356], [2.245, 9.293, 10.534], [6.771, 6.03, 11.166], [7.493, 1.018, 7.452], [1.408, 0.175, 10.648], [3.778, 3.955, 12.532], [1.676, 6.366, 5.955], [3.565, 5.789, 10.56], [8.131, 8.75, 11.989], [9.863, 3.536, 9.32], [4.261, 6.503, 5.558], [3.497, 9.527, 9.525], [9.337, 8.549, 16.312], [0.707, 5.04, 6.305], [0.062, 7.483, 10.721], [0.707, 1.94, 7.333], [0.374, 4.802, 14.741], [5.08, 1.998, 7.402], [7.204, 10.083, 11.731], [9.113, 4.653, 22.4], [6.215, 0.843, 14.807], [7.956, 0.002, 18.032], [3.861, 2.066, 23.506], [7.361, 2.067, 23.508], [4.351, 4.945, 15.139], [5.61, 6.015, 23.881], [2.039, 8.812, 18.689], [2.177, 10.127, 20.297], [3.881, 2.466, 18.281], [9.136, 7.452, 19.928], [9.204, 8.946, 18.482], [0.357, 8.789, 22.124], [9.114, 3.211, 23.93], [3.861, 8.789, 22.121], [6.092, 6.118, 16.265], [8.924, 3.27, 16.555], [3.865, 6.067, 21.922], [3.007, 0.03, 17.95], [2.101, 7.426, 20.15], [7.355, 8.788, 22.123], [9.106, 9.901, 22.407], [7.359, 6.069, 21.922], [9.106, 0.767, 23.88], [3.634, 7.631, 18.08], [0.382, 6.231, 19.77], [5.609, 9.905, 22.41], [7.365, 3.538, 22.114], [2.11, 3.208, 23.924], [0.491, 1.029, 19.799], [0.398, 10.02, 18.427], [5.589, 3.61, 18.61], [9.152, 4.922, 20.253], [0.361, 6.069, 21.921], [5.614, 4.655, 22.399], [5.61, 0.77, 23.886], [0.358, 7.312, 23.51], [9.059, 10.189, 20.277], [3.859, 7.313, 23.51], [8.755, 0.635, 15.484], [9.105, 8.457, 23.935], [5.569, 4.899, 20.248], [7.35, 1.42, 16.504], [5.597, 10.223, 20.215], [7.292, 6.433, 19.837], [0.359, 2.066, 23.504], [2.109, 6.013, 23.877], [3.863, 3.537, 22.112], [2.109, 0.766, 23.877], [0.357, 0.818, 21.921], [4.109, 8.238, 15.533], [7.249, 0.838, 19.811], [7.356, 7.313, 23.511], [0.226, 4.661, 18.3], [2.176, 3.584, 18.519], [2.109, 9.9, 22.405], [9.91, 9.839, 14.605], [3.941, 6.362, 19.814], [9.351, 2.316, 19.82], [5.622, 0.32, 17.218], [2.113, 4.912, 20.137], [3.988, 5.069, 18.144], [3.867, 0.818, 21.923], [2.109, 8.456, 23.933], [3.911, 0.993, 19.776], [2.178, 2.214, 20.122], [7.356, 0.819, 21.924], [0.361, 3.538, 22.11], [5.606, 8.46, 23.939], [2.113, 4.652, 22.399], [9.11, 6.015, 23.879], [5.612, 3.213, 23.925], [7.363, 2.417, 18.402], [7.532, 7.651, 17.986], [7.439, 4.899, 18.445], [2.969, 6.403, 13.145], [7.657, 7.495, 16.131], [9.998, 0.434, 12.969], [9.009, 3.74, 18.636], [2.207, 1.212, 16.522], [6.574, 8.717, 15.351], [8.886, 6.114, 15.562], [2.384, 4.504, 14.885], [3.964, 6.653, 16.412], [9.137, 4.199, 14.912], [0.919, 0.348, 15.643], [5.107, 10.157, 15.614], [0.356, 6.866, 15.834], [7.164, 4.439, 14.505], [5.614, 7.4, 19.951], [8.672, 8.64, 13.502], [2.285, 3.094, 16.259], [3.521, 0.635, 15.25], [0.514, 7.486, 18.084], [5.588, 2.195, 20.067], [0.912, 2.025, 18.027], [3.275, 1.715, 11.526]]}, "structure_after_r2SCAN": {"cell_angstrom": [10.5, 10.5, 29.0], "elements": "O O Si O O O O O O Si Si O Si Si Si O O O Si O O O Si O O O Si Si O O Si O O O Si O Si O O Si O O O O O Si O Si O Si Si O O Si Si Si O O O O O Si O O O O Si Si O O O O Hf O O Hf Hf O O Hf O O O Hf O O O O O O O O O Hf O O O Hf Hf O O Hf O Hf O O Hf O Hf O Hf O O O Hf O Hf Hf O O O O O Hf Hf O Hf Hf Hf Hf O O O O O O Hf O O O O Hf O O O O O O Nb O Nb Nb O O Mg Nb Nb O Nb Mg O O O O O O O O O", "tags": "0111101110000010111110111110000101101110001000100110001101101110110101012112212111112221121122221122211112222121211112222211211211111122112222221111111111111111111111111", "positions_angstrom": [[4.499, 5.243, 7.885], [1.974, 2.562, 9.491], [4.594, 2.795, 11.493], [7.312, 7.49, 11.682], [2.771, 8.779, 11.971], [5.368, 9.921, 7.715], [6.671, 3.499, 16.223], [0.67, 2.378, 11.671], [10.361, 6.066, 10.01], [0.792, 3.009, 8.536], [7.914, 2.068, 6.261], [8.447, 5.785, 8.395], [2.76, 0.124, 5.521], [0.438, 2.083, 5.751], [9.216, 5.009, 9.641], [2.792, 8.955, 5.108], [5.737, 5.645, 12.212], [9.5, 8.511, 11.017], [2.095, 7.645, 12.933], [8.147, 5.02, 10.896], [1.317, 8.203, 9.846], [0.823, 3.657, 5.366], [6.526, 4.779, 15.215], [6.306, 0.953, 9.716], [0.85, 6.994, 12.139], [8.475, 1.815, 11.213], [1.881, 1.703, 10.858], [3.788, 9.513, 7.909], [1.086, 4.467, 7.817], [6.609, 2.054, 5.256], [2.963, 7.455, 5.938], [6.103, 6.026, 9.715], [4.731, 3.863, 5.631], [5.924, 2.0, 11.976], [4.77, 5.137, 9.469], [4.02, 1.155, 5.103], [4.133, 5.527, 12.078], [1.475, 8.22, 14.302], [2.798, 6.183, 15.868], [8.201, 5.135, 6.938], [9.337, 1.757, 5.508], [6.716, 5.608, 6.369], [9.432, 2.824, 13.467], [8.079, 3.522, 6.966], [2.84, 0.066, 7.14], [6.01, 0.874, 8.131], [4.916, 3.606, 10.09], [5.057, 2.26, 5.789], [9.622, 5.495, 6.168], [9.748, 1.805, 12.248], [7.033, 1.056, 11.184], [3.342, 8.028, 7.416], [1.396, 0.926, 5.061], [5.08, 5.308, 6.356], [2.324, 9.289, 10.485], [6.897, 6.054, 11.138], [7.493, 1.018, 7.452], [1.507, 0.172, 10.584], [3.905, 3.946, 12.511], [1.676, 6.366, 5.955], [3.671, 5.777, 10.528], [8.273, 8.735, 12.086], [9.889, 3.53, 9.323], [4.261, 6.503, 5.558], [3.581, 9.533, 9.513], [9.943, 8.654, 16.091], [0.707, 5.04, 6.305], [0.19, 7.449, 10.732], [0.707, 1.94, 7.333], [0.926, 4.666, 14.333], [5.08, 1.998, 7.402], [7.349, 10.068, 11.785], [9.826, 4.69, 22.091], [6.676, 0.84, 14.831], [8.598, 0.043, 17.78], [4.574, 2.103, 23.197], [8.074, 2.104, 23.199], [4.942, 5.059, 14.876], [6.324, 6.052, 23.572], [2.719, 8.863, 18.365], [2.916, 10.174, 19.935], [4.552, 2.56, 17.986], [9.848, 7.513, 19.686], [9.86, 9.007, 18.235], [1.07, 8.826, 21.815], [9.827, 3.248, 23.621], [4.574, 8.826, 21.812], [6.667, 6.275, 15.995], [9.568, 3.341, 16.308], [4.578, 6.104, 21.613], [3.689, 0.006, 17.425], [2.786, 7.478, 19.837], [8.069, 8.824, 21.814], [9.819, 9.938, 22.098], [8.072, 6.106, 21.613], [9.82, 0.804, 23.571], [4.345, 7.707, 17.814], [1.076, 6.278, 19.485], [6.322, 9.942, 22.102], [8.079, 3.576, 21.805], [2.823, 3.245, 23.615], [1.179, 1.066, 19.496], [1.078, 10.073, 18.091], [6.258, 3.69, 18.321], [9.848, 4.975, 19.956], [1.075, 6.106, 21.612], [6.327, 4.692, 22.09], [6.323, 0.807, 23.578], [1.071, 7.349, 23.202], [9.775, 10.255, 19.977], [4.573, 7.35, 23.201], [9.34, 0.69, 15.32], [9.818, 8.494, 23.626], [6.269, 4.96, 19.944], [7.937, 1.511, 16.3], [6.286, 10.258, 19.946], [8.007, 6.483, 19.535], [1.073, 2.102, 23.195], [2.822, 6.05, 23.568], [4.577, 3.574, 21.803], [2.823, 0.803, 23.568], [1.07, 0.855, 21.612], [4.558, 8.379, 15.317], [7.899, 0.89, 19.516], [8.069, 7.35, 23.202], [0.917, 4.728, 17.992], [2.864, 3.645, 18.232], [2.822, 9.937, 22.096], [10.383, 9.877, 14.405], [4.648, 6.436, 19.526], [10.085, 2.381, 19.501], [6.203, 0.632, 17.31], [2.798, 4.954, 19.848], [4.644, 5.143, 17.864], [4.58, 0.855, 21.614], [2.822, 8.493, 23.624], [4.64, 1.042, 19.415], [2.872, 2.246, 19.798], [8.07, 0.856, 21.615], [1.075, 3.575, 21.801], [6.32, 8.497, 23.63], [2.826, 4.689, 22.09], [9.823, 6.052, 23.57], [6.325, 3.25, 23.616], [8.041, 2.511, 18.172], [8.29, 7.635, 17.703], [8.133, 4.958, 18.148], [3.212, 6.406, 13.096], [8.256, 7.631, 15.826], [10.055, 0.292, 12.687], [9.694, 3.801, 18.332], [2.688, 1.317, 16.129], [6.983, 8.916, 15.616], [9.549, 6.155, 15.422], [2.936, 4.567, 14.584], [4.533, 6.742, 16.122], [9.683, 4.289, 14.662], [1.44, 0.562, 15.079], [5.515, 10.293, 15.784], [0.917, 6.968, 15.819], [7.733, 4.733, 14.164], [6.329, 7.457, 19.649], [8.814, 8.555, 13.626], [2.904, 3.176, 15.954], [4.102, 0.78, 14.97], [1.172, 7.544, 17.799], [6.253, 2.257, 19.783], [1.596, 2.05, 17.716], [3.384, 1.729, 11.438]]}, "run_times": ["melt and quench of 2 cells with the learned potential PET-MAD, 64 runs (169 atoms): 3,470 to 7,090 s each on 4 vCPUs (AMD EPYC, Intel Xeon).", "r²SCAN relaxation, 128 runs (169 atoms): 114 to 1,054 s each on 16 vCPUs (AMD EPYC, Intel Xeon).", "HSE06 single point, 4 runs (169 atoms): 475 to 845 s each on 16 vCPUs (AMD EPYC, Intel Xeon)."]}